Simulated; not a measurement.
{"material": "amorphous Si₇₄Al₁₈Y₈ oxide", "family": "silicate glasses and oxynitrides", "design": {"base": "Si", "second": "Y", "second_percent": 8, "third": "Al", "third_percent": 18, "fourth": null, "fourth_percent": 0, "nitrogen": 0}, "nominal_atomic_percent": {"Al": 6.27, "O": 65.16, "Si": 25.78, "Y": 2.79}, "method": "One cell of this glass, which learned potentials quenched from the melt and DFT then relaxed. One cell's values scatter about the glass's. Springs kept the hot anions from pairing. So fast a quench leaves more disorder than a real glass has, and the composition may really crystallise or unmix. VASP then calculated the cells in r²SCAN+rVV10 at one k-point, without spin. A cell counts as relaxed if no force is over 0.15 eV/Å. A learned potential proposes how the ions follow a strain or a field, and directions in which it slides are pinned. That can leave one cell's modulus a fifth too high. The moduli are Voigt's averages, an upper bound. Neighbours are counted within 1.32 times the cation's usual distance to its three nearest anions, and their means are over the cations. The mean bond length averages each kind of bond's median. The formation energy is from the elements' crystals and molecules, whose runs had their own cutoff and k-meshes, with no correction. The electrons' responses are plain r²SCAN's. The spectrum is of independent electrons on a finer mesh, with the empty bands raised by HSE06's shift. Tauc's line is fitted where α is 30,000 to 200,000 per cm, and no gap is given where it ends well below the cells' lowest transitions. The index is at 633 nm, from ε∞ in a finite field, with that spectrum's dispersion.", "check_against_measurements": {"summary": "Against measurements on dense films and bulk glasses of oxides and oxynitrides, this method's mean error, and its root-mean-square error in a change, were: density 1% low and 5% (45 cases); Young's modulus 18% low and 21% (29 cases); index 1% high and 3% (34 cases); dielectric constant κ 3% low and 37% (76 cases); Tauc gap 13% low and 23% (31 cases, and 1 with no value). Over amorphous materials of all sorts, they were 1% high and 2% for 50 bond lengths, and 1% high and 13% for 53 coordination numbers. No formation energy or thermal conductivity was compared.", "properties": {"density": {"bar": "met", "least_change_taken_as_resolved": "12%"}, "Young's modulus": {"bar": "missed, with an error in a change of 21% (23% among films), against a bar of 11% and 64% for predicting no change", "least_change_taken_as_resolved": "26%"}, "refractive index": {"bar": "missed, with an error in a change of 4.1% among films, against a bar of 3.5% and 19% for predicting no change", "least_change_taken_as_resolved": "7%"}, "dielectric constant κ": {"bar": "missed, with an error in a change of 37% (45% among films), against a bar of 15% and 90% for predicting no change", "least_change_taken_as_resolved": "57%"}, "Tauc gap": {"bar": "missed, with an error in a change of 23%, against a bar of 9% and 39% for predicting no change", "least_change_taken_as_resolved": "26%"}, "mean bond length": {"bar": "missed, with an error in a change of 2.7% among films, against a bar of 2% and 22% for predicting no change", "least_change_taken_as_resolved": "4%"}, "mean coordination number": {"bar": "missed, with an error in a change of 13% (15% among films), against a bar of 10% and 69% for predicting no change", "least_change_taken_as_resolved": "17%"}}}, "atoms_in_the_cell": {"Al": 7, "O": 67, "Si": 26, "Y": 3}, "density_g_per_cm3": 2.51, "youngs_modulus_gpa": 69.732, "mean_coordination": 4.139, "mean_bond_length_angstrom": 1.726, "formation_energy_ev_per_atom": -3.079, "static_dielectric_constant": 4.995, "refractive_index": 1.521, "tauc_gap_ev": 6.641, "bulk_modulus_gpa": 38.11, "shear_modulus_gpa": 29.176, "electronic_dielectric_constant": 2.286, "hse06_gap_between_levels_at_gamma_ev": 5.999, "failures": [], "structure_from_the_learned_potential": {"cubic_cell_side_angstrom": 11.423, "positions_angstrom": {"Al": [[6.812, 6.467, 3.583], [8.792, 8.11, 7.918], [5.696, 3.666, 2.347], [4.275, 8.335, 4.777], [4.657, 6.556, 9.365], [9.568, 2.076, 4.518], [5.748, 7.543, 0.623]], "O": [[7.914, 4.639, 7.544], [6.101, 6.095, 8.62], [9.063, 0.485, 4.953], [4.173, 0.483, 4.654], [9.51, 3.141, 5.958], [9.615, 8.395, 0.025], [3.122, 7.108, 5.128], [7.455, 8.43, 6.884], [8.572, 2.532, 3.12], [5.42, 1.16, 11.243], [0.402, 0.179, 2.986], [0.9, 1.624, 6.713], [8.679, 6.731, 8.912], [6.975, 8.082, 10.965], [2.773, 11.167, 6.784], [2.289, 8.074, 11.193], [7.434, 2.068, 7.101], [4.866, 6.205, 11.204], [0.79, 5.653, 5.225], [9.598, 2.974, 8.499], [5.144, 2.065, 2.811], [8.545, 2.363, 10.917], [10.248, 8.208, 7.002], [2.416, 5.455, 0.382], [3.294, 5.617, 8.965], [0.254, 10.478, 6.765], [11.135, 2.393, 10.517], [11.384, 9.451, 1.563], [3.172, 10.449, 10.369], [4.555, 9.009, 0.663], [5.66, 2.412, 8.958], [7.671, 4.734, 10.266], [1.605, 0.776, 11.411], [0.896, 6.304, 9.793], [4.107, 8.976, 3.192], [8.63, 9.405, 9.215], [4.65, 9.616, 5.89], [6.994, 0.11, 8.764], [2.444, 1.917, 3.361], [7.575, 9.674, 4.545], [0.262, 6.903, 0.828], [6.14, 10.522, 2.084], [10.147, 9.493, 4.785], [9.552, 0.526, 9.368], [4.386, 8.26, 9.564], [3.342, 1.543, 9.62], [9.261, 10.71, 2.655], [1.707, 6.965, 7.382], [4.259, 3.619, 10.934], [6.703, 3.217, 0.969], [0.526, 2.466, 1.654], [6.995, 4.657, 3.257], [5.227, 0.604, 6.976], [10.538, 0.447, 0.74], [8.87, 4.455, 1.242], [0.747, 8.201, 5.289], [3.689, 11.339, 2.114], [9.839, 7.539, 2.519], [9.651, 4.854, 3.759], [6.393, 7.1, 2.097], [8.154, 7.046, 4.664], [7.973, 10.601, 11.106], [11.31, 2.405, 4.194], [4.419, 4.71, 1.914], [5.871, 7.51, 4.796], [1.261, 0.113, 8.888], [1.115, 4.446, 7.928]], "Si": [[11.116, 9.181, 6.067], [8.602, 4.139, 2.834], [7.253, 8.277, 5.331], [3.547, 8.951, 10.713], [3.865, 1.109, 3.218], [7.937, 3.79, 0.091], [4.681, 2.193, 10.265], [1.691, 6.907, 5.773], [10.624, 8.033, 1.255], [0.264, 1.554, 0.354], [10.765, 10.86, 2.002], [4.634, 9.99, 2.104], [1.763, 5.773, 8.508], [1.485, 6.663, 11.239], [1.308, 0.206, 7.258], [3.948, 4.942, 0.398], [2.351, 0.358, 10.04], [6.265, 1.318, 7.933], [8.265, 8.938, 10.848], [7.572, 5.579, 8.851], [8.954, 10.478, 4.266], [9.735, 2.08, 9.811], [4.215, 11.134, 6.074], [0.859, 1.75, 3.084], [8.27, 11.011, 9.52], [8.555, 3.208, 7.264]], "Y": [[10.334, 6.771, 4.365], [6.927, 0.82, 1.207], [0.377, 3.589, 6.203]]}}, "structure_relaxed_by_dft": {"cubic_cell_side_angstrom": 11.43, "positions_angstrom": {"Al": [[6.829, 6.467, 3.584], [8.8, 8.117, 7.931], [5.7, 3.67, 2.351], [4.285, 8.335, 4.778], [4.667, 6.566, 9.377], [9.571, 2.07, 4.521], [5.752, 7.546, 0.628]], "O": [[7.912, 4.632, 7.546], [6.106, 6.106, 8.624], [9.065, 0.477, 4.954], [4.221, 0.473, 4.651], [9.504, 3.134, 5.956], [9.626, 8.399, 0.01], [3.126, 7.113, 5.134], [7.471, 8.437, 6.887], [8.58, 2.527, 3.115], [5.418, 1.165, 11.258], [0.395, 0.176, 2.991], [0.886, 1.643, 6.727], [8.692, 6.724, 8.907], [6.977, 8.091, 10.977], [2.76, 11.188, 6.745], [2.298, 8.079, 11.189], [7.431, 2.054, 7.103], [4.873, 6.212, 11.211], [0.778, 5.671, 5.239], [9.589, 2.962, 8.503], [5.142, 2.069, 2.804], [8.546, 2.36, 10.929], [10.264, 8.229, 7.031], [2.422, 5.465, 0.378], [3.297, 5.639, 8.975], [0.243, 10.506, 6.746], [11.139, 2.402, 10.529], [11.388, 9.461, 1.554], [3.181, 10.46, 10.379], [4.558, 9.006, 0.667], [5.668, 2.416, 8.972], [7.664, 4.728, 10.266], [1.602, 0.773, 11.411], [0.896, 6.311, 9.798], [4.121, 8.982, 3.196], [8.627, 9.41, 9.225], [4.647, 9.611, 5.899], [7.002, 0.114, 8.79], [2.446, 1.894, 3.381], [7.569, 9.675, 4.541], [0.264, 6.915, 0.829], [6.151, 10.528, 2.079], [10.139, 9.484, 4.792], [9.568, 0.519, 9.384], [4.399, 8.27, 9.568], [3.343, 1.549, 9.627], [9.263, 10.705, 2.653], [1.709, 6.98, 7.39], [4.26, 3.626, 10.941], [6.702, 3.227, 0.97], [0.54, 2.465, 1.661], [7.005, 4.659, 3.257], [5.218, 0.588, 7.008], [10.54, 0.456, 0.744], [8.874, 4.458, 1.24], [0.748, 8.218, 5.296], [3.691, 11.341, 2.112], [9.837, 7.558, 2.516], [9.66, 4.857, 3.763], [6.398, 7.094, 2.099], [8.164, 7.052, 4.662], [7.987, 10.611, 11.127], [11.309, 2.404, 4.198], [4.422, 4.714, 1.917], [5.878, 7.506, 4.795], [1.275, 0.101, 8.88], [1.116, 4.459, 7.923]], "Si": [[11.118, 9.193, 6.073], [8.613, 4.138, 2.834], [7.258, 8.279, 5.334], [3.556, 8.961, 10.717], [3.877, 1.102, 3.221], [7.939, 3.792, 0.089], [4.683, 2.197, 10.276], [1.689, 6.922, 5.78], [10.629, 8.041, 1.248], [0.266, 1.559, 0.356], [10.766, 10.867, 2.0], [4.642, 9.994, 2.099], [1.765, 5.783, 8.514], [1.486, 6.671, 11.246], [1.302, 0.215, 7.251], [3.954, 4.95, 0.4], [2.354, 0.358, 10.042], [6.265, 1.313, 7.949], [8.269, 8.947, 10.862], [7.576, 5.576, 8.853], [8.953, 10.476, 4.264], [9.739, 2.08, 9.822], [4.221, 11.137, 6.078], [0.859, 1.747, 3.095], [8.281, 11.018, 9.538], [8.552, 3.198, 7.263]], "Y": [[10.347, 6.775, 4.355], [6.933, 0.831, 1.212], [0.371, 3.6, 6.205]]}}, "run_times": ["melt and quench on the learned potential PET-MAD-S 1.6 (with VASP's single points, to correct its pressure), 6 runs (98 to 103 atoms): 6,265 to 9,932 s each on 4 vCPUs (AMD EPYC).", "r²SCAN+rVV10 relaxation in VASP, 6 runs (98 to 103 atoms): 278 to 774 s each on 16 vCPUs (AMD EPYC, Intel Xeon).", "r²SCAN response to a field in VASP, 4 runs (98 to 103 atoms): 1,264 to 2,246 s each on 16 vCPUs (AMD EPYC).", "r²SCAN+rVV10 force constants in VASP, 4 runs (98 to 103 atoms): 539 to 786 s each on 16 vCPUs (AMD EPYC).", "r²SCAN+rVV10 elastic constants in VASP, 6 runs (98 to 103 atoms): 740 to 5,887 s each on 16 vCPUs (AMD EPYC, Intel Xeon).", "HSE06 levels in VASP, 4 runs (98 to 103 atoms): 130 to 358 s each on 16 vCPUs (AMD EPYC, Intel Xeon).", "r²SCAN optical spectrum in VASP, 4 runs (98 to 103 atoms): 445 to 711 s each on 16 vCPUs (AMD EPYC, Intel Xeon).", "r²SCAN response to a field in VASP (again, by damped steps, as the Born charges had missed their sum rule), 2 runs (98 to 103 atoms): 1,282 to 2,387 s each on 16 vCPUs (AMD EPYC, Intel Xeon)."]}